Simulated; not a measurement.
{"formula": "YScFe4B4", "space_group": "P4/mmm", "property": "altermagnetism and spin splitting", "method": {"name": "r²SCAN", "program": "dft", "known_error": "Its classing of a given order agreed with a second analysis for all 137 antiferromagnets in our tests, so it is as sure as the calculated order and structure."}, "notes": ["These values belong to the calculated collinear order, which may well not be the real one, and another order would have others.", "The remaining notes are on the crystal's structure and ground state.", "r²SCAN puts the magnetic metals Cr, Fe and Co too low in energy beside many of their compounds, so one that has been made can seem unstable, most of all where that element is among its competing phases.", "r²SCAN can give a metal moments that are too large, or that the real one lacks, and can choose the wrong order."], "values": {"is_altermagnet": false, "largest_spin_moment_within_a_sphere_μB": 1.85, "best_other_order_less_best_altermagnet_meV_per_magnetic_atom": -328}, "structure": {"cell": {"a": 3.422, "c": 9.544}, "sites": [["Y", "1a", 0, 0, 0], ["Sc", "1d", 0.5, 0.5, 0.5], ["Fe", "4i", 0, 0.5, 0.2634], ["B", "2g", 0, 0, 0.4034], ["B", "2h", 0.5, 0.5, 0.1377]], "relaxed_in": "r²SCAN", "starting_structure": "a calculated one, made by putting other elements into a structure from the Materials Project or the Crystallography Open Database and relaxing it with the learned potential PET-OMat"}, "ground_state": {"method": "r²SCAN", "program": "dft", "energy_above_hull_meV_per_atom": 60, "magnetic_order": "antiferromagnetic"}, "notes_on_the_results": {"notes": ["In the calculated order, spins are parallel out to 3.42 Å, and opposed in all of the Fe–Fe pairs at 4.52 Å and in none at 4.84 Å. The real crystal's pattern can be another.", "It isn't an altermagnet, since a translation takes one spin's atoms to the other's, which makes the two spins' bands the same at every k-point. Of the orders that were searched, the best altermagnet lies 328 meV per Fe higher. That compares the best order of each sort on the structure and k-points of the search's rougher runs, and so leaves out what each gains by relaxing."]}}